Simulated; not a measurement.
{"series": "Core levels after a step on α-cristobalite SiO₂(101) with 4.9 single silanols per nm²: first RuCp₂ binds at O–H and loses Cp as CpH; and in this step HY replaces the grafted group's Cp with Y, releasing CpH", "what_changes": "the molecule HY", "about": "These values are gathered from the members' own records, and the series may have further members that aren't given here. A pair of members is compared in the methods that have both. The methods disagree on it if two put it in opposite orders, each by more than any stated margin, and it's otherwise too close to tell if one is within that margin. Signs are counted likewise. A percentage is null where the mean size is within the margin. Agreement between methods doesn't show that they're right.", "quantities": [{"quantity": "Ru 3d5/2 binding energy from the clean face's vacuum level, in eV", "methods_and_checks": ["Plane-wave PAW DFT in VASP 6.6.1, as the difference of total energies with and without a core hole, corrected on a surface for the hole's periodic images. Each functional takes the same structure, which r²SCAN+rVV10 in our DFT code relaxed, mostly from a learned potential's proposal. Each element's binding energies are tied to one measured line, so the functionals' agreement on their size shows little, and it's their changes between members that test them. The runs have a frozen core, and on our test molecules r²SCAN's 2p shifts of Al, Si, P and S were on average 6 to 7% larger than all-electron PySCF's, by up to 0.6 eV, and some metals' were off by as large a share or more. A small shift whose initial- and final-state parts nearly cancel can be off by a larger one. A member with unlike atoms of an element gives the sort that its note names. Unless the quantity names an element, that atom can be of another element from one member to the next, as the one that binds comes first. Outside metals each face has its own zero, its vacuum level, so a change of binding energy between faces includes that of their potentials, and spectra wouldn't show it as it stands. Members can differ in their site and coverage, and their own records have the known errors."], "members": [{"member": "HCOOH", "note": "3d5/2 of Ru in CHO2Ru, bonded to 2 O, and to 2 O of the surface; its own record has a doubt; its sort is unchecked against measurements", "r²SCAN": 287.73, "HSE06": 288.11, "PBEsol": 287.26}, {"member": "H₂", "note": "3d5/2 of Ru in HRu, bonded to H, and to 3 O of the surface; its own record has a doubt; its sort is unchecked against measurements", "r²SCAN": 286.43, "HSE06": 286.59, "PBEsol": 286.01}, {"member": "N₂H₄", "note": "3d5/2 of Ru in H3N2Ru, bonded to 2 N, and to 2 O of the surface; its own record has a doubt; its sort is unchecked against measurements", "r²SCAN": 286.97, "HSE06": 287.24, "PBEsol": 286.56}], "agreement": {"margin": 0.1, "all methods": {"on_each_member's_sign": {"agree": 3, "disagree": 0}, "on_each_pair's_order": {"agree": 3, "disagree": 0}}, "HSE06 against r²SCAN": {"on_each_member's_sign": {"agree": 3, "disagree": 0}, "on_each_pair's_order": {"agree": 3, "disagree": 0}, "mean_difference": 0.27, "mean_absolute_difference_as_percent_of_the_mean_size": 0.1, "mean_absolute_difference_in_changes_between_members_as_percent_of_their_mean_size": 16.9}, "PBEsol against r²SCAN": {"on_each_member's_sign": {"agree": 3, "disagree": 0}, "on_each_pair's_order": {"agree": 3, "disagree": 0}, "mean_difference": -0.433, "mean_absolute_difference_as_percent_of_the_mean_size": 0.2, "mean_absolute_difference_in_changes_between_members_as_percent_of_their_mean_size": 4.6}}}, {"quantity": "shift from the substrate's own line, of a surface atom that the species has changed, in eV", "methods_and_checks": ["Plane-wave PAW DFT in VASP 6.6.1, as the difference of total energies with and without a core hole, corrected on a surface for the hole's periodic images. Each functional takes the same structure, which r²SCAN+rVV10 in our DFT code relaxed, mostly from a learned potential's proposal. Each element's binding energies are tied to one measured line, so the functionals' agreement on their size shows little, and it's their changes between members that test them. The runs have a frozen core, and on our test molecules r²SCAN's 2p shifts of Al, Si, P and S were on average 6 to 7% larger than all-electron PySCF's, by up to 0.6 eV, and some metals' were off by as large a share or more. A small shift whose initial- and final-state parts nearly cancel can be off by a larger one. A member with unlike atoms of an element gives the sort that its note names. Unless the quantity names an element, that atom can be of another element from one member to the next, as the one that binds comes first. Outside metals each face has its own zero, its vacuum level, so a change of binding energy between faces includes that of their potentials, and spectra wouldn't show it as it stands. Members can differ in their site and coverage, and their own records have the known errors."], "members": [{"member": "HCOOH", "note": "1s of surface O bonded to Si, and to Ru of the species; its own record has a doubt; its sort is unchecked against measurements", "r²SCAN": -1.52, "HSE06": -1.59, "PBEsol": -1.33}, {"member": "H₂", "note": "1s of surface O bonded to Si, and to Ru of the species; its sort is unchecked against measurements", "r²SCAN": -2.17, "HSE06": -2.23, "PBEsol": -1.94}, {"member": "N₂H₄", "note": "1s of surface O bonded to Si, and to Ru of the species; its sort is unchecked against measurements", "r²SCAN": -1.99, "HSE06": -2.01, "PBEsol": -1.81}], "agreement": {"margin": 0.1, "all methods": {"on_each_member's_sign": {"agree": 3, "disagree": 0}, "on_each_pair's_order": {"agree": 3, "disagree": 0}}, "HSE06 against r²SCAN": {"on_each_member's_sign": {"agree": 3, "disagree": 0}, "on_each_pair's_order": {"agree": 3, "disagree": 0}, "mean_difference": -0.05, "mean_absolute_difference_as_percent_of_the_mean_size": 2.6, "mean_absolute_difference_in_changes_between_members_as_percent_of_their_mean_size": 7.7}, "PBEsol against r²SCAN": {"on_each_member's_sign": {"agree": 3, "disagree": 0}, "on_each_pair's_order": {"agree": 3, "disagree": 0}, "mean_difference": 0.2, "mean_absolute_difference_as_percent_of_the_mean_size": 10.6, "mean_absolute_difference_in_changes_between_members_as_percent_of_their_mean_size": 7.7}}}]}